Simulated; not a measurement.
{"formula": "TmCrTeO6", "space_group": "P-31c", "property": "band gap", "method": {"name": "HSE06, without phonons or spin–orbit coupling, but for the values that name the coupling", "program": "our DFT code", "known_error": "In our tests on 44 magnetic insulators of 3d metals, HSE06 missed the measured gap, mostly an edge of absorption, by 0.7 eV on average, and was usually too wide."}, "notes": ["Whether the gap is direct is judged in the zone of the magnetic cell, which is twice as large as the crystal's primitive cell and folds its bands.", "Real 4f levels can lie within the gap, and absorb light below it.", "Excitations within a partly filled d shell can absorb light far below this gap.", "That is with the moments along c, and is only an estimate, since a magnet's band edges may be other states in the two methods.", "The remaining notes are on the crystal's structure and ground state.", "Tm is calculated as trivalent, with its 4f electrons held in the core, so their moment and levels are left out. Its PAW file is pslibrary's, regenerated with an added f projector that was set by agreement with VASP.", "Tm's empty 4f level may really lie below the conduction band, and narrow the gap.", "The ground state's values with spin–orbit coupling are our DFT code's without it, plus the changes that VASP finds in r²SCAN+U, since our DFT code can't add it with our PAW files that hold 4f electrons in the core.", "r²SCAN+U can choose the wrong magnetic order, or give one to a crystal that really has none."], "caution": "The crystal's structure or ground state is in some doubt; see the notes after the results.", "values": {"band_gap_eV": 4.47, "gap_type": "indirect", "least_direct_gap_eV": 4.67, "band_gap_with_spin_orbit_eV": 4.47, "sizes_of_the_largest_moments_within_atomic_spheres_μB": {"Cr": 2.45}}, "structure": {"cell": {"a": 5.102, "c": 9.535}, "sites": [["Tm", "2b", 0, 0, 0], ["Cr", "2c", "1/3", "2/3", 0.25], ["Te", "2d", "2/3", "1/3", 0.25], ["O", "12i", 0.009, 0.3621, 0.6384]], "relaxed_in": "r²SCAN+U (U = 1 eV on Cr)", "starting_structure": "a calculated one from the Materials Project"}, "ground_state": {"method": "r²SCAN+U", "program": "our DFT code", "energy_above_hull_meV_per_atom": 0, "band_gap_eV": 3.18, "band_gap_with_spin_orbit_eV": 3.18, "magnetic_order_without_4f_moments": "antiferromagnetic"}, "notes_on_the_results": {"notes": ["Spin–orbit coupling doesn't change the gap in VASP's r²SCAN+U on this structure, and so is taken not to change HSE06's.", "The remaining notes are on the crystal's structure and ground state.", "Learned potentials relaxed some other structures of this formula and put them higher, and DFT didn't calculate them, so one may still be lower."]}, "run_times": {"this_property": ["Our DFT code, HSE06 single point with band energies (36 atoms, 18 k-points, bands at 6 k-points, spin-polarised): 16 min on 16 vCPUs (AMD EPYC)."]}}